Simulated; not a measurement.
{"formula": "Bi2NiZrO6", "space_group": "P2_1/c", "property": "lattice thermal conductivity", "of": {"temperature_K": 300}, "method": {"name": "the phonons' Boltzmann equation with three-phonon, four-phonon and isotope scattering but none by spins, and wave-like tunnelling between branches, on forces from r²SCAN+U", "program": "The DFT code, phono3py 4.13 and FourPhonon 1.3, with our own scripts for the force constants", "known_error": "In our test of r²SCAN near 300 K on 7 crystals with such strongly damped phonons, it was typically a factor of 1.4 from the measured value, and mostly too low. None of those was a metal or a magnet, or held hydrogen."}, "notes": ["The crystal is taken as perfectly ordered, and any mixing of its elements on one kind of site, as in a solid solution, would usually lower the conductivity, and greatly if their masses differ widely.", "The conductivity is a mean over directions, for the perfect lattice as it is at 0 K, whether or not that survives to this temperature.", "The force constants were fitted to the forces in 36 randomly displaced supercells, with Born charges found by perturbation theory with PBEsol+U, on the crystal as relaxed in that, with a U of 6.2 eV on Ni.", "The forces are those of the antiferromagnetic state that was calculated, at 0 K. Heat that the spins carry is left out, and so is their scattering of phonons. That scattering would lower the lattice's part, above all where the spins are disordered. In our test at 300 K, MnF₂, MnO and MnTe, and NiO and Fe₂O₃ with a U, came out at 0.7 to 1.4 times their measured conductivities, but Cr₂O₃ at 3.4 times.", "The strongest bonds set the cubic forces' share, which says little of a loosely held atom.", "The carriers' medians are weighted by the heat that each mode carries, and that of the free path needn't be the product of the other two. These medians follow whichever modes still carry the heat, so more scattering can raise them.", "Branches are counted from the lowest at each wavevector.", "The phonons' mesh has 315 wavevectors, and a listed mode's share of the heat is that of all its equivalent wavevectors together. The modes nearest Γ also stand for the longer waves that the mesh misses, so their shares, and those of the lowest frequencies, depend on the mesh. The four-phonon rates are sampled at random, so the lifetime and share of a mode that is scattered mostly that way can be far off.", "Tunnelling between branches is in the conductivity, and is left out of the shares of the heat and of the medians.", "The heat capacity and the diffusivity too are the vibrations' alone.", "Wavevectors q are in the reciprocal axes of the conventional cell.", "The vibrations are calculated without spin–orbit coupling, which can shift them with such heavy atoms.", "The remaining notes are on the crystal's structure and ground state.", "In our tests on oxides of divalent Mn or Ni, the gap in r²SCAN with a U was mostly too narrow, by up to 1.8 eV.", "With spin–orbit coupling a gap in r²SCAN+U is usually too narrow, so it needn't be nearer the real one than the gap without.", "r²SCAN+U can choose the wrong magnetic order, or give one to a crystal that really has none."], "caution": "Some of these results are doubtful; see the notes after them.", "structure": {"cell": {"a": 5.523, "b": 5.862, "c": 9.658, "beta": 124.34}, "sites": [["Bi", "4e", 0.241, 0.0439, 0.7516], ["Ni", "2a", 0, 0, 0], ["Zr", "2d", 0.5, 0, 0.5], ["O", "4e", 0.1312, 0.1883, 0.4471], ["O", "4e", 0.2662, 0.693, 0.4465], ["O", "4e", 0.3638, 0.035, 0.2485]], "relaxed_in": "r²SCAN+U (U = 2.4 eV on Ni)", "starting_structure": "a calculated one from the Alexandria database"}, "values": {"conductivity_W_per_m_K": 1.6, "conductivity_by_axis_W_per_m_K": {"a": 1.6, "b": 1.6, "c": 1.6}, "isotopically_pure_conductivity_W_per_m_K": 1.6, "conductivity_in_100_nm_grains_W_per_m_K": 1.4, "conductivity_by_axis_within_one_100_nm_grain_W_per_m_K": {"a": 1.5, "b": 1.4, "c": 1.4}, "frequency_below_which_heat_is_carried_in_100_nm_grains_cm-1": {"50%": 77, "90%": 246}, "percent_of_heat_by_the_lowest_three_branches_in_100_nm_grains": 42, "lattice_thermal_diffusivity_mm2_per_s": 0.59, "isochoric_heat_capacity_MJ_per_m3_K": 2.7, "heat_carriers": {"median_free_path_nm": 2.6, "median_speed_km_per_s": 1.9, "median_lifetime_ps": 2.3, "percent_of_heat_capacity_that_carries_half_the_heat": 1.9}, "frequency_below_which_heat_is_carried_cm-1": {"50%": 53, "90%": 231}, "percent_of_heat_by_frequency_cm-1": {"0 to 50": 47, "50 to 100": 17, "100 to 150": 9, "150 to 200": 11, "200 to 250": 7, "250 to 300": 4, "over 300": 4}, "percent_of_heat_by_branch": {"1": 13, "2": 17, "3": 20, "4": 2, "5": 1, "6": 1, "7 to 60": 44}, "modes_that_carry_the_most_heat": [{"branch": 3, "at": "q = (1/9, 0, −1/5)", "equivalent_wavevectors": 2, "frequency_cm-1": 40, "speed_km_per_s": 4.9, "lifetime_ps": 15, "percent_of_heat": 6.0}, {"branch": 3, "at": "q = (0, 1/7, 0)", "equivalent_wavevectors": 2, "frequency_cm-1": 40, "speed_km_per_s": 4.6, "lifetime_ps": 14, "percent_of_heat": 5.8}, {"branch": 3, "at": "q = (0, 0, 1/5)", "equivalent_wavevectors": 2, "frequency_cm-1": 41, "speed_km_per_s": 4.2, "lifetime_ps": 10, "percent_of_heat": 3.3}, {"branch": 2, "at": "q = (0, 0, 1/5)", "equivalent_wavevectors": 2, "frequency_cm-1": 25, "speed_km_per_s": 2.8, "lifetime_ps": 22, "percent_of_heat": 3.1}, {"branch": 2, "at": "q = (0, 1/7, 1/5)", "equivalent_wavevectors": 4, "frequency_cm-1": 30, "speed_km_per_s": 2.4, "lifetime_ps": 12, "percent_of_heat": 2.2}, {"branch": 2, "at": "q = (0, 1/7, 0)", "equivalent_wavevectors": 2, "frequency_cm-1": 23, "speed_km_per_s": 2.6, "lifetime_ps": 16, "percent_of_heat": 2.1}, {"branch": 1, "at": "q = (1/9, 0, 0)", "equivalent_wavevectors": 2, "frequency_cm-1": 21, "speed_km_per_s": 2.5, "lifetime_ps": 20, "percent_of_heat": 2.1}, {"branch": 1, "at": "q = (1/9, 0, −1/5)", "equivalent_wavevectors": 2, "frequency_cm-1": 19, "speed_km_per_s": 2.4, "lifetime_ps": 22, "percent_of_heat": 2.1}], "heat_capacity_weighted_anharmonic_linewidth_percent_of_frequency": 5.9, "cubic_forces_at_classical_thermal_displacements_percent_of_harmonic": 16, "four_phonon_percent_of_heat_carrying_phonons_scattering": 29, "tunnelling_percent_of_conductivity": 37}, "ground_state": {"method": "r²SCAN+U", "program": "dft", "energy_above_hull_meV_per_atom": 75, "magnetic_order": "antiferromagnetic"}, "notes_on_the_results": {"notes": ["The conductivity would be 39% higher without four-phonon scattering, and unchanged in the relaxation-time approximation.", "Our own correction for the longest sound waves, which phono3py's mesh samples poorly, gives 10% of the conductivity.", "The grains' walls are taken to scatter every phonon. The conductivity in grains includes 0.60 W/(m K) of tunnelling, which was calculated again with the walls' scattering added to the modes' widths. The values by axis within one grain include tunnelling.", "Tunnelling isn't calculated again for the mean values without four-phonon scattering and with one isotope of each element, but is held at 0.60 W/(m K).", "By the fitted force constants, the lowest optical mode at Γ is 56 cm⁻¹, moving the atoms mostly along b, with 72% of its kinetic energy on Bi, 12% on O and 11% on Zr; and the lowest mode of the waves that double the cell, at q = (1/2, 1/2, 1/2), is 28 cm⁻¹, with 77% of its kinetic energy on Bi and 13% on Zr. Under 40 cm⁻¹ the fit can be off by tens of cm⁻¹, and can hide a weak instability. A mode can be low because its atoms are heavy, so these shares needn't show which atom is held most loosely.", "At 300 K its phonons are strongly damped. Heat then also shifts their frequencies, which is left out, and can change the value by a third or more.", "A separate calculation of its harmonic spectrum, by frozen waves, found no imaginary mode at its own wavevectors.", "The remaining notes are on the crystal's structure and ground state.", "The ground state's band edges weren't searched for again with spin–orbit coupling, so its gap with that may be too wide."]}, "run_times": {"this_property": ["Drawing of randomly displaced supercells: 4 s on 4 vCPUs (AMD EPYC).", "r²SCAN+U single point, 40 runs (spin-polarised): from 40 s (160 atoms, 2 k-points) to 6.4 min (200 atoms, 6 k-points) on 16 vCPUs, summing to 92 min.", "PBEsol+U single point (40 atoms, 16 k-points, spin-polarised): 56 s on 4 vCPUs (Intel Xeon).", "PBEsol+U single point (40 atoms, 80 k-points, spin-polarised): 59 s on 16 vCPUs (Intel Xeon).", "PBEsol+U relaxation (40 atoms, 16 k-points, spin-polarised, 6 steps): 20 s on 16 vCPUs (AMD EPYC).", "PBEsol+U single point with band energies, 2 runs (40 atoms, 80 k-points, spin-polarised): 79 s (bands at 61 k-points) and 2.2 min (bands at 33 k-points) on 16 vCPUs (Intel Xeon).", "PBEsol+U DFPT permittivity and Born charges with their ground state (40 atoms, 32 k-points, further k-points of its own for the field's response, spin-polarised): 3.0 min on 16 vCPUs (Intel Xeon).", "phono3py and FourPhonon, phonon Boltzmann transport with three-phonon scattering and randomly sampled four-phonon processes, after a fit of force constants to given forces (20 atoms, 315 three-phonon q-points): 6.3 min on 16 vCPUs (AMD EPYC).", "Together these used 28 vCPU-hours."]}}